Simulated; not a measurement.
{"formula": "Ca3GeO", "space_group": "Pm-3m", "property": "barrier to an ion's migration", "of": {"ion": "Ca", "charge": 2, "mechanism": "vacancy", "path": "the easiest"}, "method": {"name": "r²SCAN in a supercell, on paths from nudged elastic bands in the learned potential PET-OMat", "program": "The DFT code, with UPET 0.3.1 and ASE 3.30 for the paths", "known_error": "For doubly charged ions in crystals without moments we have compared only four barriers with measurements, which plain r²SCAN missed by 0.1 to 0.3 eV, three of them too low."}, "notes": ["The barrier is the least energy, above the lowest form of one isolated vacancy, at which the hops that were found join into an endless path. The energy to make the vacancy, its binding to other defects, and zero-point motion are left out.", "Each energy has its own size correction, for the strain between the defect and its periodic copies, which the potential finds in a cell of 320 atoms.", "Within one search, any second potential only recalculates the energies, with no atom moved, and its figures aren't given here.", "The search follows a limited number of forms and hops, and can miss a lower path.", "Fixed settings of the search for hops, unless a run says otherwise: BFGS relaxes the defect's forms to 0.015 eV/Å or for 150 steps, whichever comes first. A band starts with 5 to 9 images between its ends, and has springs of 1 eV/Å² and the improved tangent. FIRE moves it to 0.3 eV/Å or for 25 steps, and then, with its top image climbing and looser limits for the others, to 0.04 eV/Å or for 80 steps. A band that passes a resting place is split there. A top image that hasn't settled is then moved on its own, by BFGS. A hop is given up if its ends relax to other places, if over 0.12 eV/Å is left on its top image, or if an atom jumps over 2.2 Å between images. In a larger cell BFGS relaxes each form and saddle to 0.01 eV/Å or for 110 steps, with a saddle kept from moving along its band. Any band still running 120 minutes into the search is stopped, and so is any relaxation at 180 minutes.", "Fixed settings of DFT's correction of a hop: it takes up to 10 quasi-Newton steps, which start from the potential's force constants and move no atom over 0.2 Å. They end once the next is predicted to change the energy by under 0.02 eV, or 0.06 after the last that is allowed, and that change is added. A saddle whose first forces reach 0.15 eV/Å (rms) is also tested by a step off it.", "The remaining notes are on the crystal's structure and ground state.", "A measured crystal that otherwise matches it is reported with a distortion to a lower symmetry, which the calculated one lacks."], "caution": "Some of these results are doubtful; see the notes after them.", "structure": {"cell": {"a": 4.704}, "sites": [["Ca", "3c", 0, 0.5, 0.5], ["Ge", "1a", 0, 0, 0], ["O", "1b", 0.5, 0.5, 0.5]], "relaxed_in": "r²SCAN", "starting_structure": "a calculated one from the Materials Project"}, "values": {"barrier_eV": 0.7, "path_crosses_the_crystal": "in all three directions", "hops_calculated_in_DFT": [{"between": "two Ca sites", "length_Å": 3.33, "direction": "along ⟨110⟩", "saddle_above_the_lowest_form_eV": 0.7}], "neighbours_of_the_moving_ion": {"at_the_limiting_saddle": "1 O at 2.17 Å and 2 Ge at 2.90 Å", "nearest_other_atom_there": "Ca at 3.24 Å", "nearest_O_there_had_they_not_moved": "2.08 Å", "nearest_O_when_it_is_on_its_lattice_site": "2 at 2.35 Å"}, "size_correction_in_the_barrier_eV": 0.09, "by_the_learned_potential_alone": {"barrier_eV": 0.66, "energies_along_the_limiting_hop_without_size_correction_eV": [0.0, 0.08, 0.36, 0.57, 0.33, 0.08, 0.01], "limiting_hop_bows_by_Å": 0.3}}, "ground_state": {"method": "r²SCAN", "program": "dft", "energy_above_hull_meV_per_atom": 0, "magnetic_order": "none"}, "notes_on_the_results": {"notes": ["The supercell has 80 atoms and repeats every 13.3 Å, with the crystal's lattice held. The vacancy is made by removing Ca²⁺, against a uniform background charge, so no polaron goes with it. The crystal's gap is too narrow to tell whether the vacancy keeps that charge, or passes some of it to the bands. PET-MAD was tried first, but didn't reach the saddle of a hop that might decide the barrier.", "The potential's own values, the neighbours at the saddle and the size corrections come from structures that the learned potential PET-OMat relaxed and DFT didn't. The potential was trained on PBE, and has no notion of charge.", "In PET-OMat the perfect supercell is slightly unstable: relaxed from small random shifts, its atoms end up to 0.30 Å from their sites, and its energy falls by 2.1 meV per atom, or 0.17 eV in all. The hops are those of the distorted supercell, with one of each kind standing for the rest.", "For the vacancy and the saddle, DFT's energy is that of a structure which the potential relaxed and DFT didn't, since DFT's forces on it were already small.", "On the potential's vacancy and saddle, r²SCAN found forces of 0.03 eV/Å (rms), so small that the energy to be gained by relaxing was only estimated.", "The remaining notes are on the crystal's structure and ground state.", "In r²SCAN, a gap as narrow as this crystal's is often half the real one, or less."]}, "run_times": {"this_property": ["The learned potential PET-MAD, relaxations and nudged elastic bands for a vacancy's hops (79 atoms, at least 1 path, minima and saddles relaxed again with 319 atoms): 5.7 min on 16 vCPUs (Intel Xeon).", "The learned potential PET-OMat, relaxations and nudged elastic bands for a vacancy's hops (79 atoms, at least 1 path, minima and saddles relaxed again with 319 atoms): 1.8 min on 16 vCPUs (AMD EPYC).", "The learned potential PET-OMat, finite-difference Hessian to precondition DFT's steps, 2 runs (79 atoms): 47 to 49 s each on 4 vCPUs (AMD EPYC).", "r²SCAN single point, 2 runs (79 atoms, 4 k-points, charged cell): 35 to 42 s each on 16 vCPUs (AMD EPYC).", "Together these used 2.4 vCPU-hours."]}}